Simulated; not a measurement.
{"formula": "GaTeCl", "space_group": "Pnnm", "property": "point defect", "of": {"defect": "Ga vacancy"}, "method": {"name": "HSE06 supercell at one k-point, with the atoms held where r²SCAN+rVV10 left them after a search in PBEsol, and corrected for its size", "program": "VASP 6.6.1, with our DFT code for the band gap and the permittivities, and pydefect 0.10.1 for the correction"}, "notes": ["Charges from +3 to −3 were calculated, in a supercell of 48 atoms whose images lie 10.0 Å apart. There, at one mean-value k-point, away from Γ, VASP relaxed 37 defect structures with PBEsol, and then, with r²SCAN+rVV10, the best at each charge that the defect held. A relaxation stops, often at its first step in the second functional, once it is predicted to gain under 4 meV more in the first or 8 meV in the second, and that gain is counted. One that runs out of steps may have up to 50 meV left. The size correction (after Kumagai and Oba) uses a static permittivity of 5.5 to 11.6 by axis.", "At a charge of −1 or above, the vacancy's holes can bond the anions around it in many ways. So further starting structures brought those anions together, or moved one towards the empty site. The most promising new structures, if any, were also relaxed in r²SCAN+rVV10, and count where it finds them clearly lower. A still lower one isn't ruled out.", "Only the nearest neighbours are listed, so longer bonds may be left out.", "The remaining notes are on the crystal's structure and ground state.", "The gap in r²SCAN+rVV10 is typically 20 to 30% too narrow, by our tests.", "With spin–orbit coupling a gap in r²SCAN+rVV10 is usually too narrow, so it needn't be nearer the real one than the gap without."], "caution": "Some of these results are doubtful; see the notes after them.", "structure": {"cell": {"a": 5.847, "b": 14.401, "c": 4.086}, "sites": [["Ga", "4g", 0.0168, 0.1875, 0], ["Te", "4g", 0.2417, 0.3455, 0], ["Cl", "4g", 0.2622, 0.0727, 0]], "relaxed_in": "r²SCAN+rVV10", "starting_structure": "a measured one from the Crystallography Open Database"}, "values": {"host_band_gap_eV": 3.03, "stable_charges": [1, 0, -1, -3], "further_charges_may_be_stable": true, "transition_levels": [{"charges": "+1/0", "above_valence_band_eV": 0.7, "below_conduction_band_eV": 2.33}, {"charges": "0/-1", "above_valence_band_eV": 1.3, "below_conduction_band_eV": 1.73}, {"charges": "-1/-3", "above_valence_band_eV": 2.36, "below_conduction_band_eV": 0.67}]}, "ground_state": {"method": "r²SCAN+rVV10", "program": "our DFT code", "energy_above_hull_meV_per_atom": 0, "magnetic_order": "none"}, "notes_on_the_results": {"notes": ["VASP then ran HSE06 on six of the defect's structures and on the perfect cell, with the atoms held. Those are the states that were stable in r²SCAN or might become so, and the hybrid hasn't tested any other charge. The valence-band top is the perfect cell's highest level, moved by r²SCAN's step from its k-point to the true top, and the gap of 3.0 eV is HSE06's by our DFT code. These values leave out spin–orbit coupling, which narrows the ground state's gap by 0.16 eV.", "As the Fermi level rises through the gap, the defect's charge goes from +1 to 0, then −1, then −3. (+1/0) lies 0.70 eV above the valence-band top and 2.33 eV below the conduction-band bottom. (0/−1) lies 1.30 eV above the valence-band top and 1.73 eV below the conduction-band bottom. (−1/−3) lies 2.36 eV above the valence-band top and 0.67 eV below the conduction-band bottom. It takes more than one electron at once, but there the charge −2 lies 0.09 eV higher, so near that a negative U isn't shown.", "Counting from the valence-band top, the study from r²SCAN+rVV10's energies, in the same gap, has (+1/0) at 0.54 eV; (0/−1) at 1.27 eV; (−1/−2) at 2.08 eV; (−2/−3) at 2.16 eV.", "At a charge of −3, its nearest Cl (at first 2.19 Å away) moves about 0.45 Å outwards, and its 3 nearest Te (at first 2.64 Å away) move about 0.25 Å inwards. At a charge of −1, its nearest Cl (at first 2.19 Å away) moves about 0.4 Å inwards, and its 3 nearest Te (at first 2.64 Å away) move by 0.1 to 0.8 Å inwards, and one Cl and one Te have formed a bond of 2.37 Å. At a charge of 0, with one unpaired electron and 82% of the atoms' spin on two Te, its nearest Cl (at first 2.19 Å away) moves about 0.45 Å inwards, and its 3 nearest Te (at first 2.64 Å away) move by 0.1 to 0.6 Å inwards, and one Cl and one Te have formed a bond of 2.36 Å. At a charge of +1, one Cl atom nearby moves 1.7 Å, and then has 1 Te at 2.45 Å, while one other Cl atom moves 0.9 Å towards the site, and 4 atoms have between them formed 1 Cl–Te bond of 2.45 Å and 1 Te–Te bond of 2.94 Å.", "The study in r²SCAN has these doubts, which the hybrid hasn't tested. With the Fermi level at the valence-band top, Te on Ga's site and a distant vacancy of Te together cost 1.5 eV less, so there this vacancy may turn into such a pair.", "HSE06 often makes so wide a gap too narrow, by a few tenths of an eV or, in the widest, by over 2 eV, so levels may lie further from one edge or both than is given, and one just inside the true gap may be missed.", "The remaining notes are on the crystal's structure and ground state.", "Learned potentials relaxed some other structures of this formula and put them higher, and DFT didn't calculate them, so one may still be lower."], "on_the_method": {"known_error": "This sort of defect wasn't checked systematically, but donors' levels deeper than 0.1 eV were 0.3 eV from measured ones on average, and anion vacancies' 0.5 eV."}}, "run_times": {"this_property": ["Our DFT code, r²SCAN single point, 2 runs (12 atoms): 10 s (24 k-points) and 18 s (112 k-points) on 4 vCPUs (AMD EPYC).", "Our DFT code, r²SCAN single point with band energies (12 atoms, 24 k-points, bands at 58 k-points): 9 s on 16 vCPUs (AMD EPYC).", "Our DFT code, r²SCAN single point with band energies, 2 runs (12 atoms, 24 k-points): 8 s (bands at 7 k-points) and 17 s (bands at 27 k-points) on 4 vCPUs (AMD EPYC).", "Our DFT code, HSE06 single point with band energies (12 atoms, 24 k-points, bands at 2 k-points): 72 s on 16 vCPUs (AMD EPYC).", "Our DFT code, r²SCAN single point with band energies (12 atoms, 64 k-points, bands at 4 k-points): 17 s on 4 vCPUs (Intel Xeon).", "Our DFT code, r²SCAN DFPT Γ-point phonons, permittivity and Born charges with their ground state (12 atoms, 48 k-points, 210-point k-mesh for the density and further k-points of its own for the field's response): 1.7 min on 16 vCPUs (AMD EPYC).", "pydefect, finite-size charge corrections, 47 runs: 2 to 4 s each on 4 vCPUs, summing to 1.9 min.", "Its runs, timed or not, include those on the perfect crystal, and the semilocal search for the defect's structures."]}}